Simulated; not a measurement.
{"formula": "TbPO4", "space_group": "I4_1/amd", "property": "relaxed structure and ground state", "method": {"name": "optB86b-vdW", "program": "VASP 6.6.1", "in_general": "The crystal is relaxed with density functional theory in VASP, a plane-wave PAW code, using optB86b-vdW, a nonlocal van der Waals functional, with spin. DFT starts from a learned potential's guess (PET-MAD or PET-OMat) where that lies near the starting structure, and from the starting structure too where the guess goes far. A few collinear magnetic orders are tried wherever a moment survives, and the relaxation keeps the starting symmetry unless such an order lowers it. All this is at 0 K, for perfectly ordered crystals, without zero-point energy, spin–orbit coupling or a Hubbard U. VASP gives the energies, forces and stresses, and our own optimiser moves the atoms and the cell, with the stress corrected for the finite cutoff.", "caveats": ["Holding 4f in the core can leave false steps in formation energy against La and Lu, which keep it in the valence. We haven't measured them in optB86b-vdW. A frozen 4f shell overstates the lanthanides' contraction. In our r²SCAN tests against measured cells, insulators' volumes were typically 2% too large with Pr or Nd and 1 to 2% too small with Dy to Tm, against 0.5% too large with Y, La or Lu.", "Our PAW files hold the 4f electrons of Tb in the core, as those of a trivalent ion, so its 4f moments and levels are left out unless a method treats that shell by name."]}, "notes": ["Tb is calculated as trivalent, with its 4f electrons held in the core, so their moment and levels are left out.", "Holding 4f in the core can leave false steps in formation energy against La and Lu, which keep it in the valence. We haven't measured them in optB86b-vdW. A frozen 4f shell overstates the lanthanides' contraction. In our r²SCAN tests against measured cells, insulators' volumes were typically 2% too large with Pr or Nd and 1 to 2% too small with Dy to Tm, against 0.5% too large with Y, La or Lu."], "values": {"volume_Å3_per_atom": 12.14, "density_g_per_cm3": 5.79, "formation_energy_eV_per_atom": -3.188, "band_gap_eV": 6.01, "least_direct_gap_eV": 6.01, "magnetic_order_without_4f_moments": "none"}, "structure": {"origin_choice": 2, "cell": {"a": 6.931, "c": 6.066}, "sites": [["Tb", "4a", 0, 0.75, 0.125], ["P", "4b", 0, 0.25, 0.375], ["O", "16h", 0, 0.0748, 0.2155]], "relaxed_in": "optB86b-vdW", "starting_structure": "a measured one from the Crystallography Open Database", "before_relaxation": {"space_group": "I4_1/amd", "origin_choice": 2, "cell": {"a": 6.931, "c": 6.061}, "sites": [["Tb", "4a", 0, 0.75, 0.125], ["P", "4b", 0, 0.25, 0.375], ["O", "16h", 0, 0.0764, 0.2175]]}}, "measured": ["Measured at an unlisted temperature: a = 6.931 Å and c = 6.061 Å (Ni et al., American Mineralogist 80, 21, 1995; COD 9001655). The relaxed volume is 0.1% larger. In the measured cell, the relaxed fractional coordinates put every atom within 0.02 Å of its measured place."], "notes_on_the_results": {"notes": ["Relaxed TbPO₄: space group I4_1/amd, 12 atoms in the primitive cell, 12.14 Å³ per atom, 5.79 g/cm³", "Neighbours: Tb has 8 O (4 at 2.32 and 4 at 2.40 Å) [distorted TbO₈ triangular dodecahedron]. P has 4 O at 1.55 Å. O has 1 P at 1.55 Å and 2 Tb at 2.32 and 2.40 Å. The shortest Tb–Tb distance is 3.78 Å.", "Formation energy: −3.188 eV per atom, from hcp Tb (space group P6_3/mmc), black P (space group Cmce; measured enthalpies start from red P or else from white P, which lies higher) and O₂ molecules.", "Magnetism: no moments survive from a start with parallel spins. Tb's 4f moment is left out, since its 4f electrons are held in the core.", "Band gap (optB86b-vdW): 6.01 eV, direct, at Γ."]}, "run_times": {"this_calculation": ["VASP, optB86b-vdW single point, 2 runs (12 atoms): 28 s (32 k-points, spin-polarised, light settings) and 36 s (5×5×5 k-mesh) on 16 vCPUs.", "The learned potential PET-OMat, finite-difference Hessian to precondition DFT's relaxation (12 atoms): 12 s on 4 vCPUs (Intel Xeon).", "VASP, optB86b-vdW relaxation (12 atoms, 32 k-points, 3 steps): 58 s on 16 vCPUs (Intel Xeon).", "VASP, optB86b-vdW single point with band energies (12 atoms, 4×4×4 k-mesh, bands at 78 k-points): 57 s on 16 vCPUs (AMD EPYC).", "Together these used 49 vCPU-minutes."]}}